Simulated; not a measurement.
{"step": "CH3C(CH)OH* → CH3C(CH)O* + H*", "face": "RhAl(110)", "about": "Part of a network of reactions for the thermal atomic layer deposition of RhAl on itself. The slab was cut from the crystal at rev-vdW-DF2's lattice (a = 2.990 Å), and is 6.4 Å thick, with its lowest 50% of atoms held and Al and Rh outermost. In rev-vdW-DF2 it had the lowest surface energy of 8 endings of 5 low-index faces that aren't polar, each in its smallest cell, at chemical potentials midway between those of the film's equilibria with its two neighbouring solids. In rev-vdW-DF2's tests of this slab with Cl, CO and an adatom, a finer k-mesh than the energies' moved an energy of adsorption by up to 0.04 eV (2.3%), a wider cell (where the site was the same) by 0.009 eV (0.5%), and more held layers by 0.06 eV (3.7%), where the percentages are of those energies' mean size.", "method": "Plane-wave PAW DFT in our DFT code. rev-vdW-DF2 made the structures and vibrations, from starts that learned potentials proposed, and r²SCAN+rVV10, optB88-vdW and RPBE are single points on those structures. optB88-vdW is close kin to rev-vdW-DF2, so their agreement shows little, and RPBE has no dispersion, so it binds large fragments too weakly. A star marks what is adsorbed. Each fragment is alone in its cell on a clean face, where a film that grows is crowded and rough. Energies are electronic, with no zero-point energy unless they say so. The slab is Al32Rh32, with its lowest 32 atoms held, in a cell of 1.01 nm² by 25 Å, with a dipole correction. Its k-mesh is 2×2 shifted for structures and 3×3 for energies, which are extrapolated from a Gaussian smearing of 0.2 eV. Each energy had a search for lower electronic states. rev-vdW-DF2's also tested for a magnet, and the other methods have spin only where it found one. Wavenumbers are with the slab held still, so by the reduced mass the stretch of a bond to one of its atoms is too low, by up to about half where that atom is much the lighter. Reactants and products are each at their lowest found, and apart, from runs that aren't among those timed here. Atoms count as bonded within 1.22 times the sum of their covalent radii plus 0.1 Å, and hollows of different stacking aren't told apart.", "search": "The learned potential PET-MAD began 18 scans and 40 guesses with the bonds half made, and refined the lowest, which it also tried at 24 other places. Another learned potential climbed from 32 copies of the lowest tops. DFT tried 3 of the lowest paths, and a lower one may exist. Moves between sites and conformers are taken to be faster than the step. One calculator jumped between all these structures, which is the likely cause of any warning on its trajectory's energy.", "known_errors": ["Against 15 barriers of small molecules on Ru, Rh, Ir and NiAl, derived from measurements (three are those of functionals that match molecular beams, one of them RPBE), the mean absolute error was 0.41 eV (46% of the mean size) in rev-vdW-DF2, 0.50 (55%) in r²SCAN+rVV10, 0.35 (39%) in optB88-vdW and 0.16 (18%) in RPBE. On average rev-vdW-DF2 put the 7 from the gas 0.56 eV (77%) too low, the 5 splittings on the surface 0.29 eV (31%) too low and the 3 recombinations 0.28 eV (22%) too high. In rev-vdW-DF2, 29 differences between them of over 0.2 eV (0.87 on average) were 58% off, and 86% had the right sign. So rev-vdW-DF2 missed our pass mark (0.2 eV and 25%, with differences under 50% off and 85% right in sign). RPBE met it. Trends between faces are barely tested. No measured case had a halogen, a precursor or a large ligand, or was on Mo or a silicide.", "A random 162 steps were searched again on PET-MAD alone, about three times as hard and from another seed. In rev-vdW-DF2 its top was over 0.1 eV lower (about 14% of a typical barrier) in 24, and that much higher in 11. Only 10 of the lower ones were converged saddles that lead to the products, and those were at most 0.5 eV lower.", "As a test of the program alone, VASP made r²SCAN+rVV10 single points on the same structures for 1099 steps of smaller fragments without spin. Its barriers differed from our DFT code's by a mean 0.004 eV (0.6% of their mean size), and by at most 0.03."], "outcome": "The top is a saddle that was converged on DFT's forces, with a negative curvature along its mode. DFT relaxations from its two sides gave the structures before and after it. Those could stop at 0.05 eV/Å, so either may be a shelf and no true minimum.", "top_above_the_reactants_eV": {"rev-vdW-DF2": 0.43, "r²SCAN+rVV10": 0.52, "optB88-vdW": 0.37, "RPBE": 0.35, "range": "0.17 eV, 41% of their mean size (0.15 eV without RPBE)"}, "reaction_energy_eV": {"rev-vdW-DF2": -0.63, "r²SCAN+rVV10": -0.75, "optB88-vdW": -0.71, "RPBE": -0.59, "range": "0.16 eV, 24% of their mean size (0.12 eV without RPBE)", "signs": "agree"}, "rates": {"about": "By transition-state theory, at kT/h over the highest in free energy of the top and the two sides, with no tunnelling, diffusion or count of equivalent paths. Where two fragments meet, a constant is per site, and is to be multiplied by both coverages. The adsorbate's atoms vibrate harmonically on a rigid slab, with imaginary modes and those under 50 cm⁻¹ raised to that, which understates the entropy of what is loosely bound.", "°C": [200, 300, 400], "forward": {"rev-vdW-DF2_zero_point_change_to_the_top_eV": -0.16, "rev-vdW-DF2_prefactor_over_the_top_at_300_°C_per_s": "1.8e+13", "log10_rate_constant_per_s": {"rev-vdW-DF2": [10.3, 10.9, 11.3], "r²SCAN+rVV10": [9.4, 10.1, 10.6], "optB88-vdW": [11.0, 11.4, 11.7], "RPBE": [11.1, 11.5, 11.9], "range": [1.7, 1.4, 1.3], "range_without_RPBE": [1.6, 1.3, 1.1]}}, "backward": {"rev-vdW-DF2_zero_point_change_to_the_top_eV": -0.02, "rev-vdW-DF2_prefactor_over_the_top_at_300_°C_per_s": "8.4e+12", "log10_rate_constant_per_s": {"rev-vdW-DF2": [1.8, 3.8, 5.2], "r²SCAN+rVV10": [-0.3, 2.0, 3.7], "optB88-vdW": [1.7, 3.7, 5.1], "RPBE": [3.1, 4.8, 6.1], "range": [3.4, 2.8, 2.4], "range_without_RPBE": [2.1, 1.8, 1.5]}}}, "in_rev-vdW-DF2": {"apart": {"CH3C(CH)OH*": "C to 1 Al and 2 Rh; C to 1 Rh; O to 1 Al", "CH3C(CH)O*": "C to 1 Al and 1 Rh; O to 1 Al and 1 Rh", "H*": "H to 1 Al and 2 Rh"}, "along_the_path": {"before": {"eV_against_the_top_on_the_structures_mesh": -0.19, "parting_O8–H9_Å": 0.99, "bonded": "C to 1 Al and 1 Rh; O to 1 Al"}, "top": {"eV_against_the_top_on_the_structures_mesh": 0.0, "parting_O8–H9_Å": 1.21, "bonded": "C to 1 Al and 1 Rh; O to 1 Al; H to 1 Rh"}, "after": {"eV_against_the_top_on_the_structures_mesh": -0.88, "parting_O8–H9_Å": 2.63, "bonded": "C to 1 Al and 1 Rh; O to 1 Al; H to 1 Rh"}}, "at_the_top": {"bonds_to_the_slab_Å": {"C1–Rh(s)": [2.11], "C1–Al(s)": [2.3], "O8–Al(s)": [1.96], "H9–Rh(s)": [1.91]}, "own_bonds_Å": {"C1–H2": 1.1, "C1–C3": 1.37, "C3–C4": 1.49, "C4–H5": 1.1, "C4–H6": 1.1, "C4–H7": 1.1, "C3–O8": 1.38, "O8–H9": 1.21}, "bader_charge_e": -0.79, "bader_charges_e": {"C1": -0.47, "H2": 0.02, "C3": 0.45, "C4": 0.04, "H5": 0.03, "H6": 0.02, "H7": 0.03, "O8": -1.21, "H9": 0.31}, "work_function_eV": {"clean": 5.05, "with_it": 4.49}, "d_band_centre_of_the_bonded_atoms_when_clean_eV": -1.61, "largest_move_of_a_slab_atom_Å": 0.12, "wavenumbers_cm-1": "1039i 73 112 173 204 233 258 295 492 528 628 804 865 899 991 1009 1088 1127 1269 1355 1411 1417 1508 2921 2984 3006 3046", "structure_Å": "C1 0.00 0.00 1.72; H2 0.05 0.95 2.27; C3 0.42 -1.06 2.47; C4 1.05 -1.00 3.82; H5 2.10 -1.34 3.75; H6 1.03 0.02 4.22; H7 0.53 -1.68 4.52; O8 0.40 -2.33 1.94; H9 1.47 -2.57 1.43; Al(s) 1.58 -0.09 0.05; Rh(s) -1.04 0.03 -0.11; Al(s) -0.22 -2.49 0.09; Rh(s) 2.46 -2.53 -0.21"}}, "run_times": ["a search for a fragment's poses with the learned potential PET-MAD (73 atoms): 322 s on 16 vCPUs (AMD EPYC).", "a search for a step's saddles with the learned potential PET-MAD (73 atoms): 711 s on 16 vCPUs (Intel Xeon).", "rev-vdW-DF2 search for a saddle and its ends in our DFT code, with the learned potential PET-MAD choosing the steps (73 atoms): 533 s on 16 vCPUs (AMD EPYC).", "rev-vdW-DF2 relaxation of a slab in our DFT code (64 atoms): 21 s on 16 vCPUs (AMD EPYC).", "rev-vdW-DF2 single point on a slab in our DFT code, with a search for lower electronic states, 3 runs (64 to 73 atoms): 12 to 180 s each on 16 vCPUs (AMD EPYC).", "r²SCAN+rVV10 single point on a slab in our DFT code, with a search for lower electronic states, 2 runs (64 to 73 atoms): 72 to 83 s each on 16 vCPUs (AMD EPYC).", "optB88-vdW single point on a slab in our DFT code, with a search for lower electronic states, 2 runs (64 to 73 atoms): 21 to 35 s each on 16 vCPUs (AMD EPYC).", "RPBE single point on a slab in our DFT code, with a search for lower electronic states, 2 runs (64 to 73 atoms): 18 to 89 s each on 16 vCPUs (AMD EPYC, Intel Xeon).", "searches for saddles and their ends with a learned potential, and not DFT (73 atoms): 21 s on one shared H100.", "rev-vdW-DF2 force constants of an adsorbate by finite differences in our DFT code, 2 runs (73 atoms): 413 to 681 s each on 16 vCPUs (Intel Xeon)."]}